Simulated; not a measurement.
{"formula": "BiCr2TaO8", "space_group": "Cmmm", "property": "magnetocrystalline anisotropy and orbital moments", "method": {"name": "r²SCAN with spin–orbit coupling, in the projected form, by second variation", "program": "dft", "known_error": "On insulators with first-row d³ or high-spin d⁵ ions in our tests, it missed the measured anisotropy by up to 0.35 meV per magnetic atom. On eight of those in the DFT code, second variation missed by up to 0.13 meV, which was half of that crystal's measured value, and gave the wrong sign for one with a tiny anisotropy. r²SCAN has no unique form for spins that can tilt. On 60 random magnets with small cells, in the DFT code but with older PAW data and coarser k-meshes, the spin–orbit part in its multicollinear form, which we trust less, differed from the projected form's by a median of 21%, and had the other sign for 6. In the projected form, second variation came within 10% of self-consistent runs for 56 of the 58 of those that had both."}, "notes": ["These values belong to the calculated collinear order, which may well not be the real one, and another order would have others.", "In the calculated order, spins are opposed in all of the Cr–Cr pairs at 3.05 Å and in none at 3.28 Å. The real crystal's pattern can be another.", "With so heavy an element, second variation can be a third off a self-consistent result.", "The anisotropy is for 0 K, and includes the dipolar energy. We haven't tested the orbital moments against measurements.", "An element's sites are numbered as they come in the structure.", "The remaining notes are on the crystal's structure and ground state.", "In our tests on oxides, the gap in r²SCAN with a U missed measured ones by 0.5 eV on average, and was about as often too wide as too narrow.", "r²SCAN+U can choose the wrong magnetic order, or give one to a crystal that really has none."], "caution": "Some of these results are doubtful; see the notes after them.", "structure": {"cell": {"a": 6.494, "b": 6.612, "c": 6.325}, "sites": [["Bi", "2a", 0, 0, 0], ["Cr", "4l", 0, 0.5, 0.259], ["Ta", "2d", 0, 0, 0.5], ["O", "4g", 0.3167, 0, 0], ["O", "4h", 0.3047, 0, 0.5], ["O", "8n", 0, 0.201, 0.266]], "relaxed_in": "r²SCAN+U (U = 1 eV on Cr)", "starting_structure": "a calculated one from the Alexandria database"}, "values": {"anisotropy_constant_MJ_per_m3": 0.067, "anisotropy_energy_meV_per_magnetic_atom": 0.029, "easy_axis": "b", "hard_axis": "a", "direction_is_clear_of_the_known_error": false, "orbital_moments_μB": {"spins along b": {"Cr": -0.033, "O1": -0.001}, "spins along c": {"Cr": -0.034, "O1": 0.003}}}, "ground_state": {"method": "r²SCAN+U", "program": "dft", "energy_above_hull_meV_per_atom": 116, "magnetic_order": "antiferromagnetic"}, "notes_on_the_results": {"notes": ["Spin–orbit coupling is added to the collinear state by second variation. In r²SCAN the spin moments within atomic spheres are Cr ±2.35, O1 ±0.03 μB. This calculation leaves out the U, so its moments and gap differ from the ground state's. Without spin–orbit coupling, and on a rough k-mesh, the gap is about 0.1 eV.", "The easiest direction comes out as b. Spins along c cost 0.0285 meV per magnetic atom more, and along a, the hardest, 0.0964. The barrier between the first two is K = 0.067 MJ/m³, to within about 0.011 from the k-points and their smearing. K is less than semilocal functionals usually miss by in an insulator, so which direction is easier isn't settled.", "In meV per magnetic atom, the energy along c less that along b is made of +0.0304 from spin–orbit coupling in second variation and −0.0019 from the dipolar fields between the atoms (without a sample's shape). Half the change in each element's spin–orbit energy is Bi +0.0000, Cr +0.0056, Ta +0.0262, O −0.0018. That splits what two elements cause together equally between them, and would add up to the first part if second order were exact.", "Orbital moments are means over a site's atoms, projected on orthogonalised (Löwdin) atomic orbitals, in second variation, and positive where parallel to the atom's spin.", "The dipolar part is summed over the spin density of the run without spin–orbit coupling. It leaves out each atom's field on itself, taking an atom to be all the points that lie nearest to it. With touching spheres as the atoms, it would be +0.0012 meV per magnetic atom, in place of −0.0019.", "In its projected form, r²SCAN sees the spin density only along the direction that is being tested, so a tilt of the spins away from that direction has no exchange field.", "The finest k-mesh has 600 points, with a smearing of 0.05 eV. The directions are compared by their free energies at that smearing. Summing the second variation by tetrahedra, which have no smearing but converge more slowly with the k-mesh, would make the whole energy along c less that along b +0.0195 meV per magnetic atom, in place of +0.0285. The PAW data and the cutoff, of 594 eV, are the defaults of the DFT code."]}, "run_times": {"this_property": ["r²SCAN single point (24 atoms, 75 k-points, spin-polarised): 52 s on 4 vCPUs (Intel Xeon).", "NumPy and SciPy, dipolar sum over the spin density: 22 s on 4 vCPUs (Intel Xeon).", "r²SCAN single point with force-theorem magnetic anisotropy, continued from the converged state (24 atoms, 75 k-points, 600-point k-mesh for the non-self-consistent bands, spin-polarised): 6.5 min on 4 vCPUs (Intel Xeon).", "Together these used 31 vCPU-minutes."]}}